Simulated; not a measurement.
{"step": "NH3* + F* → NH2* + HF*", "face": "Ir(211)", "about": "Part of a network of reactions for the thermal atomic layer deposition of Ir on itself. The slab was cut from the crystal at rev-vdW-DF2's lattice (a = 3.859 Å), and is 8.5 Å thick, with its lowest 50% of atoms held. It has (111) terraces three atoms wide, between (100) steps. In rev-vdW-DF2's tests of this slab with Cl, CO and an adatom, a finer k-mesh than the energies' moved an energy of adsorption by up to 0.008 eV (0.4%), a wider cell (where the site was the same) by 0.009 eV (0.5%), and more held layers by 0.02 eV (1.2%), where the percentages are of those energies' mean size.", "method": "Plane-wave PAW DFT in our DFT code. rev-vdW-DF2 made the structures and vibrations, from starts that learned potentials proposed, and r²SCAN+rVV10, optB88-vdW and RPBE are single points on those structures. optB88-vdW is close kin to rev-vdW-DF2, so their agreement shows little, and RPBE has no dispersion, so it binds large fragments too weakly. A star marks what is adsorbed. Each fragment is alone in its cell on a clean face, where a film that grows is crowded and rough. Energies are electronic, with no zero-point energy unless they say so. The slab is Ir72, with its lowest 36 atoms held, in a cell of 1.09 nm² by 25 Å, with a dipole correction. Its k-mesh is 2×2 shifted for structures and 3×3 shifted for energies, which are extrapolated from a Gaussian smearing of 0.2 eV. Each energy had a search for lower electronic states. rev-vdW-DF2's also tested for a magnet, and the other methods have spin only where it found one. Wavenumbers are with the slab held still, so by the reduced mass the stretch of a bond to one of its atoms is too low, by up to about half where that atom is much the lighter. Reactants and products are each at their lowest found, and apart, from runs that aren't among those timed here. Atoms count as bonded within 1.22 times the sum of their covalent radii plus 0.1 Å, and hollows of different stacking aren't told apart.", "search": "The learned potential PET-MAD began 18 scans and 40 guesses with the bonds half made, and refined the lowest, which it also tried at 24 other places. Another learned potential climbed from 32 copies of the lowest tops. DFT tried 2 of the lowest paths, and a lower one may exist. Moves between sites and conformers are taken to be faster than the step. One calculator jumped between all these structures, which is the likely cause of any warning on its trajectory's energy.", "known_errors": ["Against 15 barriers of small molecules on Ru, Rh, Ir and NiAl, derived from measurements (three are those of functionals that match molecular beams, one of them RPBE), the mean absolute error was 0.41 eV (46% of the mean size) in rev-vdW-DF2, 0.50 (55%) in r²SCAN+rVV10, 0.35 (39%) in optB88-vdW and 0.16 (18%) in RPBE. On average rev-vdW-DF2 put the 7 from the gas 0.56 eV (77%) too low, the 5 splittings on the surface 0.29 eV (31%) too low and the 3 recombinations 0.28 eV (22%) too high. In rev-vdW-DF2, 29 differences between them of over 0.2 eV (0.87 on average) were 58% off, and 86% had the right sign. So rev-vdW-DF2 missed our pass mark (0.2 eV and 25%, with differences under 50% off and 85% right in sign). RPBE met it. Trends between faces are barely tested. No measured case had a halogen, a precursor or a large ligand, or was on Mo or a silicide.", "A random 162 steps were searched again on PET-MAD alone, about three times as hard and from another seed. In rev-vdW-DF2 its top was over 0.1 eV lower (about 14% of a typical barrier) in 24, and that much higher in 11. Only 10 of the lower ones were converged saddles that lead to the products, and those were at most 0.5 eV lower.", "As a test of the program alone, VASP made r²SCAN+rVV10 single points on the same structures for 1099 steps of smaller fragments without spin. Its barriers differed from our DFT code's by a mean 0.004 eV (0.6% of their mean size), and by at most 0.03."], "outcome": "The top is a saddle that was converged on DFT's forces, with a negative curvature along its mode. DFT relaxations from its two sides gave the structures before and after it. Those could stop at 0.05 eV/Å, so either may be a shelf and no true minimum.", "top_above_the_reactants_eV": {"rev-vdW-DF2": 0.8, "r²SCAN+rVV10": 0.91, "optB88-vdW": 0.83, "RPBE": 0.72, "range": "0.19 eV, 23% of their mean size (0.11 eV without RPBE)"}, "reaction_energy_eV": {"rev-vdW-DF2": 0.24, "r²SCAN+rVV10": 0.34, "optB88-vdW": 0.28, "RPBE": 0.2, "range": "0.14 eV, 53% of their mean size (0.10 eV without RPBE)", "signs": "agree"}, "rates": {"about": "By transition-state theory, at kT/h over the highest in free energy of the top and the two sides, with no tunnelling, diffusion or count of equivalent paths. Where two fragments meet, a constant is per site, and is to be multiplied by both coverages. The adsorbate's atoms vibrate harmonically on a rigid slab, with imaginary modes and those under 50 cm⁻¹ raised to that, which understates the entropy of what is loosely bound.", "°C": [200, 300, 400], "forward": {"rev-vdW-DF2_zero_point_change_to_the_top_eV": -0.1, "rev-vdW-DF2_prefactor_over_the_top_at_300_°C_per_s": "3.8e+12", "log10_rate_constant_per_s": {"rev-vdW-DF2": [5.0, 6.4, 7.3], "r²SCAN+rVV10": [3.9, 5.5, 6.6], "optB88-vdW": [4.8, 6.2, 7.1], "RPBE": [5.9, 7.1, 8.0], "range": [2.0, 1.6, 1.4], "range_without_RPBE": [1.1, 0.9, 0.7]}}, "backward": {"rev-vdW-DF2_zero_point_change_to_the_top_eV": -0.02, "rev-vdW-DF2_prefactor_over_the_top_at_300_°C_per_s": "1.6e+12", "log10_rate_constant_per_s": {"rev-vdW-DF2": [6.4, 7.4, 8.1], "r²SCAN+rVV10": [6.3, 7.3, 8.0], "optB88-vdW": [6.5, 7.5, 8.2], "RPBE": [6.8, 7.7, 8.4], "range": [0.5, 0.4, 0.4], "range_without_RPBE": [0.2, 0.2, 0.2]}}}, "in_rev-vdW-DF2": {"apart": {"NH3*": "N to 1 Ir", "F*": "F to 2 Ir", "HF*": "no bond to the slab", "NH2*": "N to 2 Ir"}, "along_the_path": {"before": {"eV_against_the_top_on_the_structures_mesh": -1.11, "parting_N1–H4_Å": 1.04, "forming_H4–F5_Å": 1.7, "bonded": "N to 1 Ir; F to 1 Ir"}, "top": {"eV_against_the_top_on_the_structures_mesh": 0.0, "parting_N1–H4_Å": 1.84, "forming_H4–F5_Å": 0.98, "bonded": "N to 1 Ir"}, "after": {"eV_against_the_top_on_the_structures_mesh": -0.69, "parting_N1–H4_Å": 3.2, "forming_H4–F5_Å": 0.96, "bonded": "N to 2 Ir"}}, "at_the_top": {"bonds_to_the_slab_Å": {"N1–Ir(s)": [2.01]}, "own_bonds_Å": {"N1–H2": 1.02, "N1–H3": 1.02, "H4–F5": 0.98}, "bader_charge_e": -0.32, "bader_charges_e": {"N1": -1.06, "H2": 0.39, "H3": 0.39, "H4": 0.68, "F5": -0.72}, "work_function_eV": {"clean": 5.53, "with_it": 5.09}, "d_band_centre_of_the_bonded_atoms_when_clean_eV": -1.9, "largest_move_of_a_slab_atom_Å": 0.05, "wavenumbers_cm-1": "224i 52 107 124 149 468 491 535 725 806 863 1486 2984 3370 3476", "structure_Å": "N1 0.00 0.00 1.86; H2 0.38 0.89 2.20; H3 -0.78 -0.32 2.43; H4 1.37 -1.16 2.29; F5 2.12 -1.78 2.41; Ir(s) 0.37 -0.66 0.01"}}, "notes_on_the_results": {"doubts": ["The minimum just before the top, with the reactants side by side, lies 0.31 eV below them apart, so the barrier from there is that much higher."]}, "run_times": ["a search for a fragment's poses with the learned potential PET-MAD (76 atoms): 95 s on 16 vCPUs (AMD EPYC).", "a search for a step's saddles with the learned potential PET-MAD (77 atoms): 1,161 s on 16 vCPUs (AMD EPYC).", "rev-vdW-DF2 search for a saddle and its ends in our DFT code, with the learned potential PET-MAD choosing the steps (77 atoms): 1,950 s on 16 vCPUs (Intel Xeon).", "rev-vdW-DF2 relaxation of a slab in our DFT code (72 atoms): 37 s on 16 vCPUs (AMD EPYC).", "rev-vdW-DF2 single point on a slab in our DFT code, with a search for lower electronic states, 3 runs (72 to 77 atoms): 23 to 314 s each on 16 vCPUs (AMD EPYC).", "r²SCAN+rVV10 single point on a slab in our DFT code, with a search for lower electronic states, 2 runs (72 to 77 atoms): 120 to 170 s each on 16 vCPUs (AMD EPYC).", "optB88-vdW single point on a slab in our DFT code, with a search for lower electronic states, 2 runs (72 to 77 atoms): 48 to 65 s each on 16 vCPUs (AMD EPYC).", "RPBE single point on a slab in our DFT code, with a search for lower electronic states, 2 runs (72 to 77 atoms): 37 to 87 s each on 16 vCPUs (AMD EPYC, Intel Xeon).", "searches for saddles and their ends with a learned potential, and not DFT (77 atoms): 16 s on one shared H100.", "rev-vdW-DF2 force constants of an adsorbate by finite differences in our DFT code (77 atoms): 482 s on 16 vCPUs (AMD EPYC)."]}